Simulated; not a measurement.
{"formula": "Mn2PtAu4", "space_group": "C2/m", "property": "relaxed structure and formation energy", "method": {"name": "r²SCAN", "program": "dft", "known_error": "On magnetic metals in our tests, it missed measured formation enthalpies by 0.08 eV per atom and volumes by 2% on average. Its competing phases and elements may have used any of our builds. Put on one zero, their energies agreed within 0.13 meV per atom in nine of ten, but about one magnetic run in fifty ended in another state."}, "notes": ["A learned potential took the relaxation's first steps, and DFT finished it. No distortion of lower symmetry was looked for, except any that an order of spins or orbitals brings, so the crystal may be unstable against one.", "The values with spin–orbit coupling rest on a further run, with no atom moved and the spins started along c. All the others leave it out.", "The hull is built from a list of measured and predicted phases of these elements, in the same method. Most of those were relaxed by a learned potential and then loosely by DFT, which in a few left the potential's cell as it was.", "In our tests the cohesive energies of 22 transition metals missed by 0.4 eV per atom on average, and a compound carries its elements' errors in proportion.", "The states at the Fermi level are averaged over about 0.1 eV.", "A label such as Au1 counts that element's sites, in the structure's order.", "The formation energy is relative to antiferromagnetic δ-Mn (lower in r²SCAN than its usual form), fcc Pt and fcc Au.", "Our list of phases has no other structure of this formula, so none was compared.", "r²SCAN can give a metal moments that are too large, or that the real one lacks, and can choose the wrong order."], "values": {"formation_energy_eV_per_atom": -0.299, "energy_above_hull_meV_per_atom": 60, "cohesive_energy_eV_per_atom": 3.99, "band_gap_eV": 0.0, "states_at_fermi_level_per_eV_per_atom": 0.31, "unenhanced_sommerfeld_coefficient_mJ_per_K2_per_mol_of_atoms": 0.72, "density_g_per_cm3": 15.76, "volume_Å3_per_atom": 16.45, "magnetic_order": "ferromagnetic", "kind_of_order_is_decided_in_this_method": true, "net_moment_μB_per_formula_unit": 8.83, "formation_energy_with_spin_orbit_eV_per_atom": -0.305, "band_gap_with_spin_orbit_eV": 0.0, "states_at_fermi_level_with_spin_orbit_per_eV_per_atom": 0.32, "dimensions_of_bonding": 3, "is_polar": false, "nearest_neighbours_Å": {"Mn–Pt": 2.75, "Au–Au": 2.78, "Mn–Au": 2.82}, "neighbours": {"Mn": "2 Pt at 2.75 Å, 9 Au at 2.82 to 3.00 Å and 1 Mn at 3.09 Å [cuboctahedron]", "Pt": "4 Mn at 2.75 Å and 8 Au (4 at 2.86 and 4 at 2.90 Å) [cuboctahedron]", "Au1": "6 Au at 2.78 to 2.93 Å, 5 Mn (2 at 2.84, 2 at 2.85 and 1 at 3.00 Å) and 1 Pt at 2.90 Å [cuboctahedron]", "Au2": "4 Mn (2 at 2.82, 1 at 2.84 and 1 at 2.88 Å), 5 Au (2 at 2.82, 2 at 2.83 and 1 at 2.92 Å) and 3 Pt (2 at 2.86 and 1 at 2.90 Å) [cuboctahedron]"}, "shortest_distances_of_other_pairs_Å": {"Pt–Pt": 3.89}, "lowest_mixture_of_other_formulas": [{"formula": "MnAu4", "space_group": "I4/m", "share_of_atoms": 0.714, "formation_energy_eV_per_atom": -0.199, "structure_is_from": "the Materials Project"}, {"formula": "MnPt", "space_group": "P4/mmm", "share_of_atoms": 0.286, "formation_energy_eV_per_atom": -0.76, "structure_is_from": "the Materials Project"}], "energy_above_that_mixture_meV_per_atom": 60}, "structure": {"cell": {"a": 9.264, "b": 3.891, "c": 6.436, "beta": 96.8}, "sites": [["Mn", "4i", 0.4275, 0, 0.2707], ["Pt", "2a", 0, 0, 0], ["Au", "4i", 0.136, 0, 0.4298], ["Au", "4i", 0.2847, 0, 0.8551]], "relaxed_in": "r²SCAN", "before_relaxation": {"source": "a calculated one from the Alexandria database", "space_group": "C2/m", "cell": {"a": 9.352, "b": 3.853, "c": 6.543, "beta": 96.85}, "sites": [["Mn", "4i", 0.4286, 0, 0.2708], ["Pt", "2a", 0, 0, 0], ["Au", "4i", 0.1356, 0, 0.4313], ["Au", "4i", 0.2844, 0, 0.8548]]}}, "run_times": {"relaxation_and_ground_state": ["The learned potential PET-OMat, first guess at the structure, which DFT may not use (7 atoms): 8 s on 4 vCPUs (AMD EPYC).", "r²SCAN single point (7 atoms, 72 k-points, spin-polarised): 8 s on 4 vCPUs (AMD EPYC).", "r²SCAN single point, 19 runs (spin-polarised): from 8 s (7 atoms, 432 k-points, light settings) to 65 s (28 atoms, 120 k-points, light settings) on 16 vCPUs (AMD EPYC), summing to 6.1 min.", "r²SCAN relaxation, 4 runs (7 atoms, spin-polarised): from 17 s (360 k-points, 5 steps) to 33 s (784 k-points, 4 steps) on 16 vCPUs (AMD EPYC), summing to 99 s.", "r²SCAN single point with band energies (7 atoms, 784 k-points, bands at 533 k-points, spin-polarised): 29 s on 16 vCPUs (AMD EPYC).", "r²SCAN single point with density of states (7 atoms, 192 k-points, 1,536-point k-mesh for the density of states, spin-polarised): 14 s on 16 vCPUs (AMD EPYC).", "r²SCAN+SOC single point with density of states (7 atoms, 192 k-points, 1,536-point k-mesh for the density of states): 50 s on 16 vCPUs (AMD EPYC).", "Together these used 2.5 vCPU-hours."]}}